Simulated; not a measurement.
{"film": "amorphous In–Ga–Zn oxide (In:Ga:Zn = 2:3:1)", "defect": "one H in an oxygen vacancy", "method": "Plane-wave PAW DFT in VASP 6.6.1, with the potentials In_d, Ga_d_GW, Zn, O and H, at 450 eV, in a periodic amorphous cell of about 72 metal atoms, made self-consistent at the one k-point (¼, ¼, ¼). Each run begins with a rough one in PBEsol, which in a charged cell gives a BRMIX warning, as it starts from neutral atoms. Every run is a single point at a structure that r²SCAN relaxed in our DFT code, in a cell that a learned potential had quenched. A defect's structure is a minimum from a search about one site. It needn't be the lowest there, nor its charge the stable one. The cell has one defect for about 100 O, and a uniform background cancels any charge. Its O are matched to the perfect film's by the least movement, which also names any vacant site, and a distance from the defect is from the nearest of that site and its H. r²SCAN and LAK are meta-GGAs, and HSE06 is a screened hybrid. A quadrupole coupling, as NMR sees it, is C_Q = eQV_zz/h, where V_zz is the largest principal value in size of the electric field gradient at the nucleus, with the atoms at rest and no spin. η is that tensor's asymmetry, from 0 to 1, and near 1 the sign of C_Q means little. Q is 2.85783 for ²H, −25.58 for ¹⁷O, 772 for ¹¹⁵In, 107 for ⁷¹Ga and 122 for ⁶⁷Zn, in mb (Pyykkö, Mol. Phys. 116, 1328, 2018), the last good to 8%. The cores are frozen, so their polarisation is left out. The atoms described are any H, any hydroxyl's O, the nearest metal to any H on metal and, where electrons are trapped, the nearby metal or pair of metals whose spheres gain most s electrons in r²SCAN. Beside an H, those must also match the metals that hold the electrons in our DFT code. If that leaves no O or no metal, the most changed one is added, which is that within 4 Å whose 1s level the defect moves most, up or down. In, Ga and Zn count as bonded to O within 2.65, 2.35 and 2.5 Å, and to H within 2.45, 2.2 and 2.25, and H to O within 1.3.", "film's_making": "The film is modelled by 8 cubic, periodic and stoichiometric cells of 174 atoms, with no surface and no hydrogen of their own. A learned potential cooled each from a melt, at 10 K/ps from 1,900 to 700 K, at no pressure. r²SCAN relaxed the cells to zero pressure, though a cube keeps a shear stress of about 1 GPa, and aged them: it put a vacancy (neutral, and +2) or a proton at each O, or a hydride beside each metal atom, relaxed, undid that and relaxed again, and kept any form that was over 0.04 eV lower with no O–O or metal–metal bond. A wider search can still find lower ones. A sputtered or ALD film isn't made so, and its structure may differ.", "known_errors": "Against PySCF's r²SCAN with all electrons in 11 small molecules, the gradients at In, Ga and Zn were on average 10 to 12% too small with the usual potentials, and 2 to 4% with semicore ones, which free the next s and p shells. With either they were about 4% too small at O, and 3% too large at H. In four cells of amorphous InGaZnO₄, semicore potentials raised In's by 10%, Ga's by 9% and Zn's by 4%. No value here is corrected for that. In five defects' cells with the usual potentials, a cutoff of 600 eV or four k-points moved an element's in r²SCAN by under 1% on average. No larger cell was tried, and no second code has repeated a film.", "lab_check": "Against seven measured couplings of Zn, Ga and O in crystalline oxides and hydroxides, r²SCAN's median miss was 20%, which misses our bar of 15%, LAK's 20% and HSE06's 18%. r²SCAN's were 20 to 26% too small at three Ga, 43% at the one Zn, and up to 17% too large at three O. With semicore potentials, which we tried afterwards, its median miss was 18%. We found none at In or H, or in a film.", "series": "Quadrupole couplings: single H atoms in oxygen vacancies in amorphous In–Ga–Zn oxide (In:Ga:Zn = 2:3:1)", "cell": {"name": "cell 6, site 103", "atoms_with_no_defect": "In24 Ga36 Zn12 O102", "side_Å": 13.13, "film's_density_g/cm³": 5.81}, "charge": "+1", "hydrogen_is": "H on metal", "metals_about_the_vacant_site_in_the_perfect_film": "InGa2", "atoms_within_4_Å_of_the_defect_or_described_below,_by_their_numbers_in_this_cell,_xyz_in_Å": "the vacant site: 1.43 4.71 2.48; H 173: 0.00 0.00 0.00; O 160: 1.59 4.54 0.84; Ga 49: 1.35 -0.73 0.67; Ga 40: 0.65 6.03 1.47; In 1: 0.54 1.44 -1.27; Ga 24: 1.57 2.87 1.52; O 132: 0.29 -6.55 3.19; Ga 30: -2.26 0.24 -0.40; In 5: 2.18 5.67 4.47; O 138: 1.90 1.45 0.38; O 81: 0.17 -1.13 2.16; O 94: 0.90 -0.50 -2.32; O 152: 0.83 -2.41 -0.06; O 122: 0.83 4.05 4.88; O 158: 3.07 2.75 2.65; O 113: 3.76 5.57 3.12; Zn 66: -0.79 0.52 2.40; O 126: -1.48 0.88 -1.95; O 118: -1.98 1.30 1.08; O 139: -2.24 -1.51 0.13; O 100: -1.28 4.40 2.53; Ga 35: -0.56 3.41 3.89; O 105: 0.36 2.13 2.82; O 97: 2.14 -6.05 0.81; O 98: -0.54 3.16 -0.54; Ga 45: 3.68 -6.13 1.97; In 7: -1.08 -2.88 1.19; Ga 33: 0.69 -2.63 -1.89; O 110: -0.64 5.95 0.20; Zn 65: 2.03 1.86 4.14; O 85: 3.21 -0.81 0.73; O 88: 2.61 -5.46 3.71; In 13: 4.80 4.10 2.19; O 171: 4.41 5.78 0.54; O 144: -1.02 -2.45 -2.64; In 11: -0.85 -0.57 -3.66; In 2: -2.01 6.11 3.57; In 9: 2.94 5.69 -0.94; Ga 53: 1.04 -4.63 3.20; O 104: 3.56 4.54 5.76", "nuclei": [{"nucleus": "²H of atom 173", "is": "an H on metal", "neighbours_(and_how_many_O_each_metal_has)": "Ga at 1.68 Å (4 O), In at 2.00 Å (5 O); nearest O at 2.42 and 2.44 Å", "C_Q_MHz": {"r²SCAN": 0.051, "LAK": 0.053, "HSE06": 0.053}, "η": {"r²SCAN": 0.67, "LAK": 0.68, "HSE06": 0.66}}, {"nucleus": "¹⁷O of atom 132", "is": "the most changed O within 4 Å", "neighbours_(and_how_many_O_each_metal_has)": "Ga at 1.84 Å (4 O), Ga at 2.06 Å (5 O), In at 2.38 Å (6 O), In at 2.45 Å (6 O)", "from_the_defect_Å": 2.3, "in_the_perfect_film": "Ga at 1.84 Å (4 O), Ga at 1.93 Å (5 O), In at 2.19 Å (6 O)", "moved_from_there_Å": 0.54, "in_the_perfect_film_in_r²SCAN": {"C_Q_MHz": 4.97, "η": 0.1}, "C_Q_MHz": {"r²SCAN": -3.46, "LAK": -3.42, "HSE06": -3.48}, "η": {"r²SCAN": 0.35, "LAK": 0.32, "HSE06": 0.38}}, {"nucleus": "⁷¹Ga of atom 49", "is": "the nearest metal to an H on metal", "neighbours": "O at 1.86, 1.91, 1.94 and 2.26 Å; H at 1.68 Å; nearest metal Zn at 3.02 Å", "from_the_defect_Å": 1.68, "in_the_perfect_film": "O at 1.84, 1.86, 1.86 and 1.93 Å; nearest metal Zn at 3.01 Å", "moved_from_there_Å": 0.18, "in_the_perfect_film_in_r²SCAN": {"C_Q_MHz": 25.2, "η": 0.51}, "C_Q_MHz": {"r²SCAN": -24.3, "LAK": -24.4, "HSE06": -25.0}, "η": {"r²SCAN": 0.52, "LAK": 0.51, "HSE06": 0.51}}], "other_atoms_within_4_Å": {"columns": "the atom (and its neighbours), its distance from the defect in Å, C_Q in MHz in the perfect film in r²SCAN, the same here in r²SCAN, LAK and HSE06, and η here in r²SCAN", "rows": ["O 160 (InGa2) 1.66 -4.85 5.65 5.43 5.77 0.37", "Ga 40 (4 O) 1.84 24.8 23.4 23.6 24.2 0.84", "In 1 (5 O and 1 H, was 5 O) 2.00 162 84 83 90 0.59", "Ga 24 (4 O, was 5 O) 2.08 -20.5 -18.1 -18.3 -18.9 0.77", "Ga 30 (4 O) 2.31 11.9 13.7 13.9 14.0 0.58", "In 5 (6 O) 2.33 -156 -254 -253 -268 0.97", "O 138 (In2Ga2, was InGa2) 2.42 5.19 3.89 3.58 4.12 0.26", "O 81 (In2GaZn) 2.44 1.32 -1.38 -1.44 -1.35 0.12", "O 94 (In3Ga) 2.53 2.88 2.74 2.60 2.85 0.41", "O 152 (InGa3, was InGa2) 2.55 -4.24 -2.26 -2.16 -2.33 0.75", "O 122 (InGa2) 2.55 -3.65 -3.83 -3.62 -3.99 0.74", "O 158 (In2GaZn) 2.56 -1.60 1.75 1.74 1.71 0.89", "O 113 (In2Ga) 2.57 3.25 4.07 3.69 4.32 0.41", "Zn 66 (4 O) 2.58 21.3 18.8 19.2 18.9 0.93", "O 126 (In2Ga2) 2.60 3.87 3.59 3.39 3.70 0.93", "O 118 (In2GaZn) 2.60 2.88 2.69 2.57 2.74 0.81", "O 139 (In2Ga) 2.70 4.28 4.23 3.95 4.48 0.78", "O 100 (In2Ga) 2.73 5.55 4.43 4.17 4.64 0.68", "Ga 35 (4 O) 2.75 -22.1 -16.9 -17.0 -17.5 0.91", "O 105 (Ga2Zn2) 2.81 -1.55 2.71 2.59 2.79 0.77", "O 97 (InGa3) 3.00 2.68 2.66 2.62 2.65 0.67", "O 98 (In2Ga) 3.26 4.98 5.57 5.18 5.81 0.12", "Ga 45 (5 O) 3.26 12.0 16.7 16.8 17.3 0.64", "In 7 (6 O) 3.30 -236 -246 -244 -256 0.32", "Ga 33 (5 O) 3.31 16.9 -15.4 -15.5 -16.0 0.82", "O 110 (InGa2) 3.32 4.70 4.69 4.39 4.90 0.48", "Zn 65 (4 O) 3.35 23.7 -21.9 -22.2 -22.7 0.89", "O 85 (In2Ga) 3.39 4.66 4.73 4.41 4.93 0.81", "O 88 (In2Ga2) 3.42 1.23 -1.48 -1.52 -1.49 0.06", "In 13 (6 O) 3.44 -296 -298 -297 -313 0.69", "O 171 (In2GaZn) 3.72 -2.09 -2.29 -2.17 -2.38 0.92", "O 144 (InGa2Zn) 3.74 4.02 4.05 3.82 4.22 0.60", "In 11 (6 O) 3.80 97 93 92 96 0.35", "In 2 (6 O) 3.87 -114 233 233 245 0.47", "In 9 (6 O) 3.87 -305 -379 -378 -402 0.43", "Ga 53 (5 O) 3.89 10.0 20.2 20.5 21.0 0.84", "O 104 (InGa2) 3.91 5.70 6.05 5.59 6.29 0.83"]}, "run_times": ["r²SCAN ground state, with core levels and field gradients, in VASP, 2 runs (174 atoms): 623 to 765 s each on 16 vCPUs (Intel Xeon).", "LAK ground state, with core levels and field gradients, in VASP (174 atoms): 799 s on 16 vCPUs (AMD EPYC).", "HSE06 ground state, with core levels and field gradients, in VASP (174 atoms): 3,440 s on 16 vCPUs (AMD EPYC)."]}